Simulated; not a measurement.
{"formula": "LiBaF3", "space_group": "Pm-3m", "property": "vacancy", "of": {"defect": "Ba vacancy", "charge": 0}, "method": {"name": "r²SCAN supercell, relaxed in a fixed cell", "program": "dft", "known_error": "In 25 pure metals the vacancy's energy was 0.3 eV from the measured one on average and up to 1.1 eV off, and five vacancies other than O's in compounds with a gap were 0.2 to 1.1 eV too low; no alloy or metallic compound was checked, and of magnetic compounds only two oxides, whose O vacancies were 0.3 and 0.9 eV too high."}, "notes": ["It is in a supercell of 80 atoms that repeats every 11.3 Å.", "In the compound the chemical potential of Ba is at most its element's, and wherever it is lower, the vacancy costs less by as much.", "Only the neutral defect was calculated, though in a crystal with a gap a charged one may cost less.", "The remaining notes are on the crystal's structure and ground state.", "The gap of a halide in r²SCAN is typically 25 to 35% too narrow, by our tests."], "caution": "Some of these results are doubtful; see the notes after them.", "values": {"formation_energy_with_its_atom_put_in_its_element_eV": 14.05, "the_same_with_no_atom_moved_eV": 14.85, "element_as": "bcc Ba (space group Im-3m)", "change_of_net_moment_muB": null}, "structure": {"cell": {"a": 3.982}, "sites": [["Li", "1a", 0, 0, 0], ["Ba", "1b", 0.5, 0.5, 0.5], ["F", "3d", 0.5, 0, 0]], "relaxed_in": "r²SCAN", "starting_structure": "a calculated one from the Materials Project"}, "ground_state": {"method": "r²SCAN", "program": "dft", "energy_above_hull_meV_per_atom": 0, "magnetic_order": "none"}, "notes_on_the_results": {"notes": ["Relaxing moves the nearest atoms: 12 F by 0.12 Å outwards.", "It has a moment of 1.60 μB. This cell's electrons don't divide between the spins in whole numbers, as a lone defect's would, so its moment is unsure. The crystal's gap in r²SCAN is 7.40 eV, and the vacancy leaves 2.0 holes in the valence band or near it. Electrons or holes crowd the band of so small a cell, and an estimate of that, 0.06 eV, has been taken off the energy.", "Many real oxides, nitrides and halides trap a hole on one or two anions beside a cation's vacancy, and a functional without exact exchange tends to spread it. So such a vacancy's empty levels may lie much deeper in the gap, and nothing here shows that it is a shallow acceptor.", "A learned potential (PET-OMat) gave DFT its first guess. It also pushed the atoms around this vacancy to look for other minima, and the lowest that it reached in that way led DFT to the same energy as another starting structure. Two further starting structures for DFT had a new bond between two of the vacancy's anions. Those gave no clearly lower form."]}, "run_times": {"this_property": ["The learned potential PET-OMat, relaxations of a supercell with a vacancy (79 atoms, 1 defect position): 42 s on 16 vCPUs (AMD EPYC).", "r²SCAN relaxation in a fixed cell, 9 runs (2×2×2 k-mesh): from 12 s (79 atoms, 4 steps) to 46 s (79 atoms, spin-polarised, 2 steps) on 16 vCPUs (AMD EPYC), summing to 4.3 min.", "r²SCAN single point, 18 runs (79 atoms, spin-polarised): from 16 s to 52 s (both of those: 2×2×2 k-mesh) on 16 vCPUs (AMD EPYC), summing to 11 min.", "r²SCAN single point (5 atoms, 256 k-points): 5 s on 4 vCPUs (AMD EPYC).", "r²SCAN single point (5 atoms, 128 k-points): 3 s on 4 vCPUs (AMD EPYC).", "Together these used 4.3 vCPU-hours.", "Its runs, timed or not, include those on the perfect crystal, but not any shared ones behind its element's energy."]}}